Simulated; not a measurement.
{"formula": "Mn3FeCr8O16", "space_group": "Cm", "property": "magnetic ground state among collinear orders", "method": {"name": "r²SCAN+U (U = 1.7 eV on Mn, 2.5 eV on Fe and 1 eV on Cr)", "program": "dft", "known_error": "On oxides and halides with a U in our tests, it told rightly whether a magnet has a net moment or is an antiferromagnet in 158 of 184, missed measured ordered moments by 0.3 μB on average, and gave an order to 10 of 11 that really have none. Its competing phases and elements may have used any of our builds. Put on one zero, their energies agreed within 0.13 meV per atom in nine of ten, but about one magnetic run in fifty ended in another state."}, "notes": ["The moments are spins alone, and a site's is that within a sphere whose radius is about 0.4 of its atom's shortest bond.", "A label such as Mn1 counts that element's sites, in the structure's order.", "In our tests on oxides, the gap in r²SCAN with a U missed measured ones by 0.5 eV on average, and was about as often too wide as too narrow.", "With a U, an order of the d orbitals can distort a crystal far more than it really does."], "caution": "Some of these results are doubtful; see the notes after them.", "values": {"magnetic_order": "ferrimagnetic", "kind_of_order_is_decided_in_this_method": true, "net_moment_μB_per_formula_unit": 5.0, "magnetisation_T": 0.19, "site_moments_μB": {"Mn1": -4.01, "Mn2": -4.02, "Mn3": -4.02, "Fe": -3.33, "Cr2": 2.44, "Cr4": 2.44, "Cr6": 2.44, "Cr1": 2.45, "Cr5": 2.44, "Cr3": 2.43}, "list_of_orders": [{"order": "the ground state's order (spins opposed in none of the Cr1–Cr2 pairs at 2.98 Å, none of the Cr1–Cr4 pairs at 2.99 Å, none of the Cr3–Cr4 pairs at 2.99 Å and all of the Cr6–Mn1 pairs at 3.49 Å)", "energy_meV_per_magnetic_atom": -27}, {"order": "spins opposed in none of the Cr1–Cr2 pairs at 2.98 Å, none of the Cr1–Cr4 pairs at 2.99 Å, all of the Cr3–Cr4 pairs at 2.99 Å and all of the Cr6–Mn1 pairs at 3.49 Å", "energy_meV_per_magnetic_atom": -25}, {"order": "spins opposed in all of the Cr1–Cr2 pairs at 2.98 Å, none of the Cr1–Cr4 pairs at 2.99 Å, none of the Cr3–Cr4 pairs at 2.99 Å and none of the Cr6–Mn1 pairs at 3.49 Å", "energy_meV_per_magnetic_atom": -25}, {"order": "Fe and Cr opposed to Mn (spins opposed in none of the Cr1–Cr2 pairs at 2.98 Å, none of the Cr1–Cr4 pairs at 2.99 Å, none of the Cr3–Cr4 pairs at 2.99 Å and all of the Cr6–Mn1 pairs at 3.49 Å)", "energy_meV_per_magnetic_atom": -20}, {"order": "Fe opposed to Mn and Cr", "energy_meV_per_magnetic_atom": -10.0}, {"order": "parallel spins", "energy_meV_per_magnetic_atom": 0}]}, "structure": {"cell": {"a": 10.354, "b": 5.954, "c": 10.354, "beta": 109.79}, "sites": [["Mn", "2a", 0, 0, 0], ["Mn", "2a", 0.1251, 0, 0.3753], ["Mn", "2a", 0.5012, 0, 0.4999], ["Fe", "2a", 0.6261, 0, 0.8747], ["Cr", "2a", 0.0641, 0, 0.6878], ["Cr", "2a", 0.313, 0, 0.9376], ["Cr", "2a", 0.5621, 0, 0.1872], ["Cr", "2a", 0.8131, 0, 0.4374], ["Cr", "4b", 0.3117, 0.2502, 0.1865], ["Cr", "4b", 0.3146, 0.2502, 0.6883], ["O", "2a", 0.1959, 0, 0.5845], ["O", "2a", 0.2084, 0, 0.0682], ["O", "2a", 0.4195, 0, 0.808], ["O", "2a", 0.4307, 0, 0.291], ["O", "2a", 0.6922, 0, 0.0812], ["O", "2a", 0.7101, 0, 0.5694], ["O", "2a", 0.9161, 0, 0.3052], ["O", "2a", 0.9328, 0, 0.7916], ["O", "4b", 0.1947, 0.2777, 0.3049], ["O", "4b", 0.1959, 0.2253, 0.8056], ["O", "4b", 0.43, 0.2226, 0.0698], ["O", "4b", 0.4314, 0.2777, 0.5699]], "relaxed_in": "r²SCAN+U (U = 1.7 eV on Mn, 2.5 eV on Fe and 1 eV on Cr)", "starting_structure": "a guess, made by putting other elements into another crystal's structure, and relaxing or resizing it with learned potentials"}, "ground_state": {"method": "r²SCAN+U", "program": "dft", "energy_above_hull_meV_per_atom": 0}, "notes_on_the_results": {"notes": ["By their coarse meshes of k-points, the list's energies can be several meV off.", "The crystal's structure is within 0.1 Å of space group R3m.", "The crystal's relaxation began in space group R3m with 28 atoms in the primitive cell, and didn't keep that symmetry.", "Spins are parallel out to 2.99 Å, and opposed in all of the Cr6–Mn1 pairs at 3.48 Å and in all of the Cr5–Fe pairs at 3.48 Å.", "This is the lowest state found from 54 collinear starts. The list's distances and energies, per Mn or Fe or Cr atom, are from rougher runs with fewer k-points, on the structure relaxed from parallel spins. With the two compared states relaxed and with the full k-points, this state lies 28 meV per Mn or Fe or Cr atom below parallel spins. The list leaves out further states, from −25 up.", "The electrons with a U may settle in several states, and this is the lowest that a search found in this cell. The orbitals with a U have less symmetry than the starting structure, and the atoms were free to follow. A run that starts from free atoms' orbitals, with high parallel spins, ends instead in a metal. That lies 26 meV per atom above the lowest state that a search of the orbitals finds, with both on a starting guess that a learned potential had relaxed and DFT hadn't."]}}